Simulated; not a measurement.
{"formula": "MgGeN2", "space_group": "Pna2_1", "property": "point defect", "of": {"defect": "Li on Mg's site"}, "method": {"name": "HSE06 supercell at one k-point, with the atoms held where r²SCAN left them after a search in PBEsol, and corrected for its size", "program": "VASP 6.6.1, with our DFT code for the band gap and the permittivities, and pydefect 0.10.1 for the correction", "known_error": "Only two deep acceptors' levels were checked, which were 0.06 and 0.13 eV deeper than measured; it binds localised holes less deeply than our study in r²SCAN, by up to 2 eV in the widest gaps."}, "notes": ["Charges from +1 to −1 were calculated, in a supercell of 64 atoms whose images lie 10.0 Å apart. There, at one mean-value k-point, away from Γ, VASP relaxed eight defect structures with PBEsol, and then, with r²SCAN, the best at each charge that the defect held. A relaxation stops, often at its first step in the second functional, once it is predicted to gain under 4 meV more in the first or 8 meV in the second, and that gain is counted. One that runs out of steps may have up to 50 meV left. The size correction (after Kumagai and Oba) uses a static permittivity of 8.0 to 9.4 by axis.", "Only the nearest neighbours are listed, so longer bonds may be left out.", "The remaining notes are on the crystal's structure and ground state.", "The gap in r²SCAN is typically 20 to 30% too narrow, by our tests."], "caution": "Some of these results are doubtful; see the notes after them.", "values": {"host_band_gap_eV": 4.14, "stable_charges": [0, -1], "further_charges_may_be_stable": true, "transition_levels": [{"charges": "0/-1", "above_valence_band_eV": 0.81, "below_conduction_band_eV": 3.34}]}, "structure": {"cell": {"a": 5.497, "b": 6.606, "c": 5.171}, "sites": [["Mg", "4a", 0.0849, 0.1234, 0], ["Ge", "4a", 0.0736, 0.6258, 0.0078], ["N", "4a", 0.0598, 0.6066, 0.3673], ["N", "4a", 0.1006, 0.1439, 0.406]], "relaxed_in": "r²SCAN", "starting_structure": "a calculated one from the Materials Project"}, "ground_state": {"method": "r²SCAN", "program": "our DFT code", "energy_above_hull_meV_per_atom": 0, "magnetic_order": "none"}, "notes_on_the_results": {"notes": ["VASP then ran HSE06 on two of the defect's structures and on the perfect cell, with the atoms held. Those are the states that were stable in r²SCAN or might become so, and the hybrid hasn't tested any other charge. The valence-band top is the perfect cell's highest level, moved by r²SCAN's step from its k-point to the true top, and the gap of 4.1 eV is HSE06's by our DFT code.", "As the Fermi level rises through the gap, the defect's charge goes from 0 to −1. (0/−1) lies 0.81 eV above the valence-band top and 3.34 eV below the conduction-band bottom. No positive state was found to be stable in the gap (but no starting structure put a second hole into the first one's distortion).", "Counting from the valence-band top, the study from r²SCAN's energies, in the same gap, has (0/−1) at 1.03 eV. That study's energy at a charge of 0 isn't plain r²SCAN's, whose self-interaction tends to spread a carrier. The trapped hole's energy is taken from its orbital, as calculated in the same structure without that carrier.", "At a charge of −1, it has 4 N at 2.05 to 2.12 Å, where Mg had 4 N at 2.07 to 2.11 Å. At a charge of 0, with one unpaired electron and 69% of the atoms' spin on one N, it has 3 N at 2.02 Å, where Mg had 4 N at 2.07 to 2.11 Å.", "With self-interaction taken out, the study in r²SCAN traps a hole 1.03 eV from the valence-band top, at a charge of 0. Methods can differ by half an eV or more on such a carrier, even on one structure.", "HSE06 often makes so wide a gap too narrow, by a few tenths of an eV or, in the widest, by over 2 eV, so levels may lie further from one edge or both than is given, and one just inside the true gap may be missed.", "The remaining notes are on the crystal's structure and ground state.", "An estimate puts this formula's other structure higher. It rests on a stored DFT result in our DFT code's r²SCAN+rVV10, shifted by a fit to the scale of our DFT code's r²SCAN. Only the shift depends on a structure that a learned potential relaxed."]}, "run_times": {"this_property": ["Our DFT code, r²SCAN single point (16 atoms, 54 k-points): 16 s on 4 vCPUs (AMD EPYC).", "Our DFT code, HSE06 single point with band energies (16 atoms, 36 k-points, bands at 1 k-point): 32 s on 16 vCPUs (Intel Xeon).", "Our DFT code, r²SCAN single point with band energies (16 atoms, 108 k-points, bands at 4 k-points): 24 s on 4 vCPUs (AMD EPYC).", "Our DFT code, r²SCAN DFPT Γ-point phonons, permittivity and Born charges with their ground state (16 atoms, 54 k-points, 54-point k-mesh for the density and further k-points of its own for the field's response): 37 s on 16 vCPUs (AMD EPYC).", "pydefect, finite-size charge corrections, 15 runs: 2 to 3 s each on 4 vCPUs, summing to 35 s.", "Its runs, timed or not, include those on the perfect crystal, and the semilocal search for the defect's structures."]}}